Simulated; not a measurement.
{"formula": "PdAsSe4", "space_group": "P2/m", "property": "Bader charges", "method": {"name": "r²SCAN+rVV10, with Bader's analysis of the density", "program": "our DFT code", "known_error": "In our tests on over 100 crystals, our DFT code's and VASP's mean charges of an element differed by 0.01 e in the median, and by about 0.3 e at most, in perchlorates, where our DFT code's match a calculation with all the electrons."}, "notes": ["A Bader charge is not an oxidation state: in a salt it's usually smaller, and in an alloy it also counts how the atoms share the space.", "Our own script averages the atoms' charges, and gives any maximum of the density on a bond between two like atoms of a non-metal or metalloid to those atoms.", "Electrons between the atoms, as in an electride, count as an atom's unless the density has a maximum there."], "structure": {"cell": {"a": 6.233, "b": 3.616, "c": 6.227, "beta": 109.54}, "sites": [["Pd", "1a", 0, 0, 0], ["As", "1e", 0.5, 0.5, 0], ["Se", "2m", 0.2382, 0, 0.7439], ["Se", "2n", 0.2422, 0.5, 0.2457]], "relaxed_in": "r²SCAN+rVV10", "starting_structure": "a calculated one from the Alexandria database"}, "values": {"mean_charges_e": {"Pd": 0.32, "As": 0.65, "Se": -0.24}, "mean_basin_volumes_Å3": {"Pd": 15.2, "As": 15.3, "Se": 25.4}}, "ground_state": {"method": "r²SCAN+rVV10", "program": "our DFT code", "energy_above_hull_meV_per_atom": 54, "magnetic_order": "none"}, "run_times": {"this_property": ["Our DFT code, r²SCAN+rVV10 single point with Bader charges (6 atoms, 686 k-points): 15 s on 16 vCPUs (Intel Xeon)."]}}